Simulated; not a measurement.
{"series": "Crystals of Ti with 2 ligands bound by 1 O, 1 ligand bound by 2 N and 2 O", "what_changes": "the ligands, or the crystal's form", "about": "These values are gathered from the members' own records, and the series may have further members that aren't given here. A pair of members is compared in the methods that have both. The methods disagree on it if two put it in opposite orders, each by more than any stated margin, and it's otherwise too close to tell if one is within that margin. Signs are counted likewise. A percentage is null where the mean size is within the margin. Agreement between methods doesn't show that they're right.", "quantities": [{"quantity": "the static energy of sublimation, in kJ/mol", "methods_and_checks": ["Plane-wave PAW DFT in VASP 6.6.1, at 520 eV, without spin–orbit coupling. rev-vdW-DF2 relaxed the crystal, with its cell and in its starting symmetry unless a mode at Γ proved clearly unstable, and the free molecule. r²SCAN-D4, r²SCAN+rVV10 and, in all but the dearest crystals, PBE0-D4 are single points on those structures. The compound is taken to stay this crystal and to evaporate whole: melting, other crystal forms, the loss of a ligand and decomposition weren't calculated, so a value doesn't show that it can be sublimed. In a check against measurements, rev-vdW-DF2 met our marks for enthalpies and temperatures, but missed our mark for changes between like compounds. They're mostly halides, carbonyls, cyclopentadienyls and β-diketonates, with no amide or alkoxide. Some vibrations, single points and gases' shapes were redone after its first scores. On 69 measured crystals the enthalpy's mean error was 13% in rev-vdW-DF2, 13% in r²SCAN-D4, 19% in r²SCAN+rVV10 and 11% in PBE0-D4, with biases of +8%, +3%, +17% and +3%. Part of that is the measurements', as two of one compound differ by 13% on average, in the 39 that have several. In rev-vdW-DF2 the change between 92 like pairs was off by 14 kJ/mol (81% of its mean size), with the right sign in 40 of the 53 changes of 10 kJ/mol or more. On 29, the kelvins at which a measured pressure is reached were off by 8%, 12%, 8% and 12%, in that order of methods, and the pressures by a mean 1.0, 1.6, 1.0 and 1.7 powers of ten. For the 16 metal-organics, hypothetical packings included, log10 of the calculated pressure over the measured one averaged +1.2, +1.9, +0.1 and +2.4, and 9 M(acac)3's entropies of sublimation were 12 to 20% too high, which r²SCAN+rVV10's high enthalpies offset. Hypothetical packings were off by 24% in 25 enthalpies and 15% in 6 temperatures, in rev-vdW-DF2. The worst temperature, ZrBr4's, was off by -44%."], "members": [{"member": "Ti(C12H26N2O2)(OiPr)2 (C12H26N2O2 is CN(CCN(C)CC(C)(C)[O-])CC(C)(C)[O-]; OiPr is CC(C)[O-]) in P-1, COD 7020358", "rev-vdW-DF2": 123.0, "r²SCAN-D4": 108.9, "r²SCAN+rVV10": 129.0, "PBE0-D4": 102.0}, {"member": "Ti(C16H34N2O2)(OiPr)2 (C16H34N2O2 is CN(CCN(C)CC([O-])C(C)(C)C)CC([O-])C(C)(C)C; OiPr is CC(C)[O-]) in P-1, COD 7052059", "rev-vdW-DF2": 138.2, "r²SCAN-D4": 119.8, "r²SCAN+rVV10": 143.3, "PBE0-D4": 111.7}], "agreement": {"margin": 2.0, "all methods": {"on_each_member's_sign": {"agree": 2, "disagree": 0}, "on_each_pair's_order": {"agree": 1, "disagree": 0}}, "r²SCAN-D4 against rev-vdW-DF2": {"on_each_member's_sign": {"agree": 2, "disagree": 0}, "on_each_pair's_order": {"agree": 1, "disagree": 0}, "mean_difference": -16.2, "mean_absolute_difference_as_percent_of_the_mean_size": 12.4, "mean_absolute_difference_in_changes_between_members_as_percent_of_their_mean_size": 28.3}, "r²SCAN+rVV10 against rev-vdW-DF2": {"on_each_member's_sign": {"agree": 2, "disagree": 0}, "on_each_pair's_order": {"agree": 1, "disagree": 0}, "mean_difference": 5.55, "mean_absolute_difference_as_percent_of_the_mean_size": 4.2, "mean_absolute_difference_in_changes_between_members_as_percent_of_their_mean_size": 5.9}, "PBE0-D4 against rev-vdW-DF2": {"on_each_member's_sign": {"agree": 2, "disagree": 0}, "on_each_pair's_order": {"agree": 1, "disagree": 0}, "mean_difference": -23.7, "mean_absolute_difference_as_percent_of_the_mean_size": 18.2, "mean_absolute_difference_in_changes_between_members_as_percent_of_their_mean_size": 36.2}}}]}